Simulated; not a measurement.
{"formula": "Zn2SnSiP4", "space_group": "I-4", "property": "Raman spectrum", "method": {"name": "harmonic modes at Γ, from force constants, Born charges and Raman tensors by perturbation theory in r²SCAN, with Placzek's formula for a powder's areas at 532 nm and 300 K, off resonance", "program": "The DFT code, with our own scripts for the modes, their symmetries and their areas", "known_error": "In our tests on 40 insulators, half of 110 measured Raman lines were met within 1.4%, and nine in ten within 7%; the line of largest area was the one that is measured strongest in 8 of 10 crystals (whose spectra we took from memory), and no efficiency was set against a measured one."}, "notes": ["Strongest means of largest area. Widths aren't calculated, and a narrow line may stand taller.", "Only a few kinds of bond are examined in naming a mode's motion, so it may also stretch others.", "The values leave out spin–orbit coupling.", "The remaining notes are on the crystal's structure and ground state.", "The gap in r²SCAN is typically 20 to 30% too narrow, by our tests."], "caution": "Some of these results are doubtful; see the notes after them.", "structure": {"cell": {"a": 5.512, "c": 10.9}, "sites": [["Zn", "2a", 0, 0, 0], ["Zn", "2c", 0, 0.5, 0.25], ["Sn", "2b", 0, 0, 0.5], ["Si", "2d", 0, 0.5, 0.75], ["P", "8g", 0.2284, 0.2482, 0.8667]], "relaxed_in": "r²SCAN", "starting_structure": "a calculated one from the Open Quantum Materials Database"}, "values": {"lines_allowed_by_symmetry": 15, "strongest_line_cm-1": 320, "strongest_line_percent_of_area": 43, "strongest_line_efficiency_1e-9_per_cm_per_sr": 3300, "total_efficiency_1e-9_per_cm_per_sr": 7700, "lines": [{"frequency_cm-1": 97, "symmetry": "E", "area_percent_of_strongest": 21, "kinetic_energy_and_motion": "Zn 58%, Sn 20%, P 19%"}, {"frequency_cm-1": 109, "symmetry": "B", "area_percent_of_strongest": 8, "kinetic_energy_and_motion": "Zn 46%, Sn 42%"}, {"frequency_cm-1": 133, "symmetry": "B", "area_percent_of_strongest": 2, "kinetic_energy_and_motion": "Zn 76%"}, {"frequency_cm-1": 139, "symmetry": "E", "area_percent_of_strongest": 13, "kinetic_energy_and_motion": "Zn 47%, Sn 31%, P 15%"}, {"frequency_cm-1": 221, "symmetry": "E", "area_percent_of_strongest": "<1", "kinetic_energy_and_motion": "Zn 42%, P 29%, Si 23%; stretches Zn–P"}, {"frequency_cm-1": 265, "symmetry": "B", "area_percent_of_strongest": 2, "kinetic_energy_and_motion": "P 30%, Zn 27%, Si 23%"}, {"frequency_cm-1": 312, "symmetry": "A", "area_percent_of_strongest": 12, "kinetic_energy_and_motion": "P 100%; stretches Zn–P"}, {"frequency_cm-1": 317, "symmetry": "E", "area_percent_of_strongest": 6, "kinetic_energy_and_motion": "P 82%, Zn 16%; stretches Zn–P"}, {"frequency_cm-1": 320, "symmetry": "A", "area_percent_of_strongest": 100, "kinetic_energy_and_motion": "P 100%"}, {"frequency_cm-1": 328, "symmetry": "B", "area_percent_of_strongest": 5, "kinetic_energy_and_motion": "P 82%; stretches Zn–P"}, {"frequency_cm-1": 344, "symmetry": "E", "area_percent_of_strongest": 17, "kinetic_energy_and_motion": "P 83%"}, {"frequency_cm-1": 364, "symmetry": "A", "area_percent_of_strongest": 22, "kinetic_energy_and_motion": "P 100%"}, {"frequency_cm-1": 378, "symmetry": "B", "area_percent_of_strongest": 20, "kinetic_energy_and_motion": "P 89%; stretches Zn–P"}, {"frequency_cm-1": 457, "symmetry": "B", "area_percent_of_strongest": 2, "kinetic_energy_and_motion": "Si 55%, P 45%; stretches Si–P"}, {"frequency_cm-1": 459, "symmetry": "E", "area_percent_of_strongest": 3, "kinetic_energy_and_motion": "Si 59%, P 41%; stretches Si–P"}], "optical_modes_by_where_symmetry_allows_them": {"Raman": "3A", "Raman and infrared": "6B + 6E"}, "mean_electronic_permittivity": 9.99}, "ground_state": {"method": "r²SCAN", "program": "dft", "energy_above_hull_meV_per_atom": 9, "magnetic_order": "none"}, "notes_on_the_results": {"notes": ["In the vibration at 320 cm⁻¹, with the largest move of an atom taken as 0.1 Å, the first-order changes of length include +0.04 Å for Si–P (2.26 Å long), −0.07 to −0.04 Å for Zn–P (2.36 to 2.39 Å long, and changing most at 2.39) and +0.07 Å for Sn–P (2.51 Å long).", "For the three strongest lines, the sites with at least 15% of the kinetic energy are: P (100%) in the A line at 320 cm⁻¹; P (100%) in the A line at 364 cm⁻¹; Zn2 (45%), Sn (20%) and P (19%) in the E line at 97 cm⁻¹. An element's sites are numbered in the structure's order.", "With a least direct gap of only 1.76 eV in r²SCAN, the Raman strengths are rough, and in our test a gap of 1.2 eV gave ZnO the wrong strongest line. They grow fast as a gap narrows, so any error in the gap shows in them, and a laser of 2.33 eV that is near the real gap, or above it, gives other strengths, by resonance.", "Polar modes are given at their transverse frequencies, with only the Raman area that is scattered within about 15 cm⁻¹ of those. Their longitudinal and oblique waves scatter at other frequencies, up to 475 cm⁻¹, and are left out of the lines, the total and the shares.", "A separate calculation of its harmonic spectrum, by frozen waves, found no imaginary mode at its own wavevectors."]}, "run_times": {"this_property": ["r²SCAN DFPT Γ-point phonons, permittivity and Born charges with their ground state (8 atoms, 5×5×5 k-mesh, further k-points of its own for the field's response): 18 s on 16 vCPUs (AMD EPYC).", "r²SCAN DFPT Raman tensors and χ⁽²⁾ with their ground state (8 atoms, 4×4×4 k-mesh, 7×7×7 k-mesh for the density and further k-points of its own for the field's response): 6.1 min on 16 vCPUs (AMD EPYC).", "Together these used 1.7 vCPU-hours."]}}